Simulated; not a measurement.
{"formula": "Li3Cr2TiO6", "space_group": "P-1", "property": "magnetic ordering temperature, exchange couplings and magnons", "method": {"name": "r²SCAN linear response, with a classical Monte Carlo", "program": "The DFT code and UppASD 6.0.2"}, "notes": ["These values belong to the calculated collinear order, which may well not be the real one, and another order would have others.", "The spins are turned slightly, with all the electrons free to relax, and the energy is mapped on E = −Σ J e·e over pairs of unit vectors, so a positive J favours parallel spins.", "The response leaves out the U with which the crystal was relaxed.", "The model leaves out anisotropy, which can hold a collinear order against a small gain.", "The Curie–Weiss temperature is much rougher than an ordering temperature, and can have the wrong sign where couplings compete.", "A coupling's neighbours are the number of such pairs that an atom of its first site has, on average.", "The remaining notes are on the crystal's structure and ground state.", "The crystal's structure is within 0.1 Å of space group C2/m.", "In our tests on oxides, the gap in r²SCAN with a U missed measured ones by 0.5 eV on average, and was about as often too wide as too narrow.", "r²SCAN+U can choose the wrong magnetic order, or give one to a crystal that really has none.", "With a U, an order of the d orbitals can distort a crystal far more than it really does."], "caution": "Some of these results are doubtful; see the notes after them.", "structure": {"cell": {"a": 2.929, "b": 5.874, "c": 6.603, "alpha": 103.36, "beta": 102.76, "gamma": 90.59}, "sites": [["Li", "1a", 0, 0, 0], ["Li", "2i", 0.3317, 0.6654, 0.6569], ["Cr", "2i", 0.3279, 0.1665, 0.6649], ["Ti", "1c", 0, 0.5, 0], ["O", "2i", 0.1636, 0.599, 0.3316], ["O", "2i", 0.1796, 0.0692, 0.3462], ["O", "2i", 0.4891, 0.743, 0.0119]], "relaxed_in": "r²SCAN+U (U = 1 eV on Cr and 1.4 eV on Ti)", "starting_structure": "a calculated one from the Materials Project"}, "values": {"neel_temperature_K": null, "mean_field_temperature_K": null, "curie_weiss_temperature_K": -235, "model_keeps_the_order": false, "magnon_bandwidth_meV": null, "mean_spins_with_what_they_induce_μB": {"Cr": 2.85, "Ti": 0.79}, "chief_couplings": [{"pair": "Cr–Cr", "distance_Å": 2.89, "neighbours": 1, "spins": "opposed", "J_meV": -16.7}, {"pair": "Cr–Cr", "distance_Å": 2.93, "neighbours": 2, "spins": "opposed", "J_meV": -11.2}, {"pair": "Cr–Cr", "distance_Å": 2.93, "neighbours": 1, "spins": "parallel", "J_meV": -5.2}, {"pair": "Cr–Cr", "distance_Å": 5.87, "neighbours": 1, "spins": "parallel", "J_meV": 2.0}, {"pair": "Cr–Cr", "distance_Å": 5.87, "neighbours": 5, "spins": "40% opposed", "J_meV": -0.3}, {"pair": "Ti–Ti", "distance_Å": 2.93, "neighbours": 2, "spins": "opposed", "J_meV": 14.7}, {"pair": "Cr–Ti", "distance_Å": 2.94, "neighbours": 1, "spins": "opposed", "J_meV": -38.3}, {"pair": "Cr–Ti", "distance_Å": 2.94, "neighbours": 1, "spins": "parallel", "J_meV": 0.9}]}, "ground_state": {"method": "r²SCAN+U", "program": "dft", "energy_above_hull_meV_per_atom": 27, "magnetic_order": "antiferromagnetic"}, "notes_on_the_results": {"notes": ["In this calculation it is an insulator, with a gap of 0.41 eV. That is judged on a k-mesh, between whose points so narrow a gap may close.", "All of one atom's couplings add up to: Cr +74.8, Ti +51.8 meV. In such a sum each counts as positive where it favours this order. The model fades them out between 7 and 14 Å, and each sum is of the faded ones, though the chief couplings are given whole. In the model, parallel spins lie 68 meV per spin above this order, with the structure held.", "Cooled in UppASD, the model ends in a spiral or canted state, 0.50 meV per spin below this order. That gain is 1.5% of the cooled state's energy. In that state the Ti–Ti pairs at 2.93 Å that are opposed in this order have a mean cosine of −0.20, and the Cr–Cr pairs at 2.93 Å that are opposed in this order have a mean cosine of −0.76.", "In a classical Monte Carlo (UppASD) the cooled state orders at 67 K, against 265 K in mean field. Since that state isn't the collinear order that was calculated, neither of its temperatures is given as a value. In one direction its order has next to no stiffness, since its layers or chains are hardly coupled or since couplings cancel, and a lone layer or chain of such spins never quite orders. So the Monte Carlo's figure is only an estimate: the temperature at which the order spreads across the finite sample that was simulated, or across one of its layers. Whether and where the real crystal orders would depend on its anisotropy and on quantum fluctuations, which are left out.", "The response is on a k-mesh of 150 points, with a smearing of 0.05 eV.", "With the same couplings, quantum spins that all had one S would have mean-field and Curie–Weiss temperatures (S + 1)/S times as large as these classical ones. But the model's moments differ in size, and if the real spins do too, no such factor holds.", "For Cr, Mn, Fe and Ni, r²SCAN's couplings are usually too strong (judging by Alaei et al., arXiv:2504.15764). Classical spins order too low, which partly hides that in the temperature.", "The remaining notes are on the crystal's structure and ground state.", "The crystal's relaxation began in space group C2/m with 12 atoms in the primitive cell, and didn't keep that symmetry.", "The lowest calculated mixture of competing phases rests on the fitted energy of Cr, with which that metal's compounds are usually off by 0.1 eV for each of its atoms, and seldom by over 0.3. Alloys and other metal-rich compounds of Cr are left out in r²SCAN+U, and one of them might lower the mixture."]}, "run_times": {"this_property": ["r²SCAN single point (24 atoms, 80 k-points, spin-polarised, light settings): 26 s on 16 vCPUs (Intel Xeon).", "r²SCAN single point with exchange couplings (24 atoms, 150 k-points, spin-polarised): 4.4 min on 16 vCPUs (Intel Xeon).", "UppASD, classical Heisenberg Monte Carlo temperature scan with the model's ground state (6 spins and 924 couplings per cell, supercells of some thousands of spins): 2.8 min on 2 vCPUs (AMD EPYC).", "Together these used 83 vCPU-minutes."]}}